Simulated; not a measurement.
{"formula": "SrCaAgGa", "space_group": "Amm2", "property": "Bader charges", "method": {"name": "r²SCAN, with Bader's analysis of the density", "program": "our DFT code", "known_error": "In our tests on over 100 crystals, our DFT code's and VASP's mean charges of an element differed by 0.01 e in the median, and by about 0.3 e at most, in perchlorates, where our DFT code's match a calculation with all the electrons."}, "notes": ["A Bader charge is not an oxidation state: in a salt it's usually smaller, and in an alloy it also counts how the atoms share the space.", "Our own script averages the atoms' charges, and gives any maximum of the density on a bond between two like atoms of a non-metal or metalloid to those atoms.", "Electrons between the atoms, as in an electride, count as an atom's unless the density has a maximum there."], "structure": {"cell": {"a": 4.637, "b": 4.258, "c": 11.794}, "sites": [["Sr", "2a", 0, 0, 0], ["Ca", "2b", 0.5, 0, 0.2864], ["Ag", "2b", 0.5, 0, 0.5933], ["Ga", "2a", 0, 0, 0.7159]], "relaxed_in": "r²SCAN", "starting_structure": "a calculated one from the Alexandria database"}, "values": {"mean_charges_e": {"Sr": 1.29, "Ca": 1.31, "Ag": -1.34, "Ga": -1.27}, "mean_basin_volumes_Å3": {"Sr": 22.6, "Ca": 17.5, "Ag": 38.2, "Ga": 38.2}}, "ground_state": {"method": "r²SCAN", "program": "our DFT code", "energy_above_hull_meV_per_atom": 71, "magnetic_order": "none"}, "run_times": {"this_property": ["Our DFT code, r²SCAN single point with Bader charges (4 atoms, 1,920 k-points): 47 s on 4 vCPUs (AMD EPYC)."]}}